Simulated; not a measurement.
{"material": "Pca2₁ HfO₂(210) on P-6m2 WC(11-20)", "what": "A dielectric film's permittivity, and the inverse capacitance of its ideal interface, calculated in r²SCAN+rVV10", "check_against_measurements": "The interface capacitance from this method failed its check against measurements, so it is only an ideal, abrupt interface's and shouldn't be taken for a real device's. On six measured capacitors it did worse than guessing, being about 60 m²/F too low for two of amorphous Al₂O₃, for which sapphire stood in, and from 7 too low to 9 too high for the others. The permittivities were far better than guessing, but also missed the bars that were set beforehand: the static one through a few crystals with soft modes, and the electronic one narrowly.", "cell": {"method": "Both lattices are from r²SCAN+rVV10 in VASP, and the electrode is strained to fit the film. This is the pair's smallest fit, whose faces needn't be those that would grow. The learned potential PET-MAD, with D3's dispersion, relaxed 32 placings and chose the endings and how the two lie. r²SCAN+rVV10 in our DFT code then relaxed the stack to 0.01 eV/Å, within any symmetry that it nearly had, and with the electrode's last 3 Å held where that potential left it. The DFT runs have no spin. It wasn't searched for unstable modes, and nothing tests whether the two would react.", "film": {"bulk_lattice_lengths_A": [5.223, 5.015, 5.037], "atoms": 120, "thickness_between_outer_atoms_A": 22.7, "plane_at_the_interface_before_relaxing": "2 O and 2 Hf"}, "electrode": {"bulk_lattice_lengths_A": [2.905, 2.905, 2.833], "atoms": 56, "thickness_between_outer_atoms_A": 8.6, "plane_at_the_interface_before_relaxing": "4 W and 4 C", "strain_in_the_plane": "+0.1% and −0.2%"}, "shortest_distance_across": "1.99 Å, from the electrode's W to the film's O"}, "definitions": "The permittivity is along the film's normal. For a film of thickness t, 1/C per area is t/(ε ε₀) plus this one interface's inverse capacitance, and a capacitor's other interface adds its own. t counts from where the film would begin if all its atoms had the density of its middle, and each Å by which that plane is moved into the film adds 11.29/ε m²/F. A negative value only means that the film acts thinner than t. The added oxide thickness is the same quantity in Å of SiO₂. The electrode's imperfect screening is included. A small part of that, the Fermi level's rise within its bands, was worked out from its levels outside the program. Here t counts from 1.45 Å above the electrode's highest atom. Our DFT code's own output counts t from the input's dielectric_boundary, midway between the two sides, and lacks that small part, so it prints another value.", "with_relaxed_ions": {"method": "r²SCAN+rVV10, on 5×3 k-points with 0.15 eV of Gaussian smearing. A charged sheet over the film draws in 3×10¹² electrons per cm², and the values come from a straight line through the potential's change in the film. The ions relax in its field, at 0 K, with the film free along its normal and in shear but clamped in its plane. Constant forces cancel those that the first relaxation left.", "program": "Our DFT code (PAW, 500 eV)", "known_error": "The permittivity was a median of 4% from measurements at room temperature, on 39 crystals, but four of the five measured above 30 came out 18 to 110% too high. The inverse capacitance failed its check, and in trials on about 40 stacks a thicker film, a tighter relaxation or an electrode's finer k-mesh moved it by up to 0.8 m²/F, but for one that then fell into another structure.", "errors_from_the_lines_bend_and_any_leak_alone": {"permittivity": 0.2, "inverse_capacitance_m2_per_F": 0.07}, "static_permittivity": 19.6, "inverse_interface_capacitance_m2_per_F": 1.0, "added_oxide_thickness_A": 0.4}, "with_frozen_ions": {"method": "r²SCAN+rVV10, on 5×3 k-points with 0.15 eV of Gaussian smearing. A charged sheet over the film draws in 3×10¹² electrons per cm², and the values come from a straight line through the potential's change in the film. The ions are frozen.", "program": "Our DFT code (PAW, 500 eV)", "known_error": "The permittivity was 5% too high on average, against 36 measured crystals. This inverse capacitance wasn't compared with measurements. A k-mesh twice as fine moved it by up to 0.3 m²/F on ten electrodes. VASP repeated it within 0.5 on five of the six stacks that had a value in both codes.", "errors_from_the_lines_bend_and_any_leak_alone": {"permittivity": 0.01, "inverse_capacitance_m2_per_F": 0.07}, "electronic_permittivity": 4.7, "inverse_interface_capacitance_m2_per_F": 1.8, "added_oxide_thickness_A": 0.6}, "bulk_crystal": {"method": "The dielectric response of the film's bulk crystal in r²SCAN+rVV10, along the film's normal, at 0 K and in a fixed cell", "program": "our DFT code", "known_error": "Against measurements, the electronic value was 5% too high on average (41 crystals). The static one was a median of 5% off (43), but up to 60% too high where a mode is soft, and over three times too high in rutile.", "pressure_at_this_lattice_GPa": 0.8, "static_permittivity": 19.4, "electronic_permittivity": 4.71}, "structure": {"about": "As relaxed above. The first 120 atoms are the film's.", "cell_in_the_plane_A": [[5.037, 0.0], [0.0, 11.308]], "symbols": "O Hf Hf O O O O O O Hf Hf O O Hf Hf O O O O O O Hf Hf O O Hf Hf O O O O O O Hf Hf O O Hf Hf O O O O O O Hf Hf O O Hf Hf O O O O O O Hf Hf O O Hf Hf O O O O O O Hf Hf O O Hf Hf O O O O O O Hf Hf O O Hf Hf O O O O O O Hf Hf O O Hf Hf O O O O O O Hf Hf O O Hf Hf O O O O O O Hf Hf O W C W C W C W C W C W C W C W C W C W C W C W C W C W C W C W C W C W C W C W C W C W C W C W C W C W C W C W C", "positions_A": "0.85 8.74 38.99; 2.00 7.41 38.17; 0.09 1.70 38.35; 1.11 3.23 39.01; 1.31 0.11 38.22; 3.87 11.29 38.06; 0.86 5.79 38.03; 3.37 5.75 37.93; 3.38 2.44 37.63; 2.19 4.14 37.60; 0.08 9.81 37.49; 3.41 8.55 37.29; 0.85 1.96 36.53; 2.57 0.61 36.64; 4.77 6.05 36.34; 0.93 7.92 36.48; 1.09 4.45 35.90; 3.62 4.38 35.69; 1.28 10.43 35.80; 3.81 10.39 35.61; 3.12 6.82 35.29; 2.56 8.76 35.27; 4.93 2.90 34.94; 3.21 1.73 34.99; 0.58 6.26 34.28; 2.38 5.16 34.19; -0.02 10.61 33.93; 0.66 1.20 33.92; 1.23 8.90 33.66; 3.75 8.84 33.46; 1.18 3.61 33.41; 3.70 3.52 33.24; 3.18 11.23 33.00; 2.47 1.82 32.99; -0.05 7.32 32.69; 3.14 6.23 32.66; 0.66 10.66 31.91; 2.48 9.55 31.89; -0.06 3.73 31.58; 0.65 5.64 31.59; 1.21 2.03 31.30; 3.73 1.96 31.13; 1.21 8.05 31.12; 3.73 7.97 30.95; 3.16 4.38 30.67; 2.47 6.28 30.65; -0.04 0.46 30.35; 3.17 10.66 30.34; 0.64 3.80 29.58; 2.47 2.69 29.58; -0.05 8.19 29.28; 0.65 10.09 29.25; 1.20 6.49 28.98; 3.72 6.41 28.81; 1.21 1.19 28.78; 3.73 1.11 28.63; 3.16 8.82 28.35; 2.47 10.72 28.33; -0.05 4.91 28.03; 3.16 3.80 28.02; 0.64 8.25 27.26; 2.47 7.14 27.25; -0.05 1.32 26.95; 0.65 3.23 26.93; 1.21 10.93 26.65; 3.73 10.85 26.48; 1.21 5.64 26.47; 3.73 5.55 26.30; 3.17 1.95 26.03; 2.47 3.85 26.01; -0.05 9.35 25.71; 3.16 8.24 25.70; 0.66 1.39 24.94; 2.47 0.27 24.92; -0.04 5.77 24.64; 0.66 7.67 24.62; 1.22 4.08 24.34; 3.74 3.99 24.15; 1.21 10.09 24.15; 3.73 9.98 23.97; 3.20 6.41 23.69; 2.46 8.30 23.68; -0.04 2.48 23.38; 3.18 1.38 23.37; 0.68 5.84 22.63; 2.48 4.71 22.61; -0.05 10.23 22.29; 0.68 0.80 22.30; 1.18 8.54 22.03; 3.71 8.43 21.77; 1.24 3.21 21.85; 3.77 3.09 21.60; 3.21 10.86 21.35; 2.47 1.43 21.34; 4.95 6.90 21.09; 3.17 5.78 21.05; 0.72 10.34 20.30; 2.42 9.14 20.26; 0.01 3.32 19.95; 0.69 5.21 20.05; 1.24 1.71 19.70; 3.76 1.58 19.37; 1.16 7.63 19.60; 3.68 7.40 19.19; 3.43 4.06 18.91; 2.36 5.75 19.04; -0.02 0.07 18.72; 3.29 10.16 18.76; 1.08 3.65 17.90; 2.64 2.31 17.76; 4.96 7.73 17.67; 0.76 9.57 17.75; 1.36 6.30 17.36; 4.04 6.21 16.52; 1.31 0.77 17.41; 3.73 0.61 16.74; 3.66 8.81 16.48; 2.37 10.37 16.89; 0.40 4.72 16.28; 3.90 3.30 16.47; 3.33 9.02 6.00; 1.87 10.43 6.04; 0.91 9.03 7.30; 4.28 10.44 7.33; 3.43 9.02 8.80; 1.74 10.44 8.80; 0.91 9.02 10.24; 4.27 10.44 10.24; 3.43 9.03 11.67; 1.76 10.44 11.70; 0.93 9.03 13.17; 4.28 10.45 13.15; 3.41 9.01 14.51; 1.94 10.44 14.51; 3.33 0.54 6.00; 1.87 1.95 6.04; 0.91 0.54 7.30; 4.28 1.96 7.33; 3.43 0.54 8.80; 1.74 1.96 8.80; 0.91 0.54 10.25; 4.27 1.95 10.24; 3.43 0.54 11.69; 1.75 1.96 11.71; 0.94 0.54 13.19; 4.27 1.96 13.16; 3.44 0.55 14.58; 1.87 1.94 14.49; 3.33 3.37 6.00; 1.87 4.78 6.04; 0.91 3.37 7.30; 4.28 4.78 7.33; 3.43 3.37 8.80; 1.74 4.78 8.80; 0.90 3.37 10.25; 4.27 4.78 10.24; 3.42 3.37 11.68; 1.74 4.78 11.70; 0.90 3.37 13.19; 4.22 4.79 13.13; 3.38 3.38 14.55; 1.83 4.78 14.54; 3.33 6.20 6.00; 1.87 7.61 6.04; 0.91 6.20 7.30; 4.28 7.61 7.33; 3.43 6.20 8.80; 1.74 7.61 8.80; 0.90 6.20 10.24; 4.27 7.61 10.24; 3.42 6.19 11.68; 1.74 7.61 11.69; 0.90 6.20 13.17; 4.26 7.59 13.15; 3.37 6.18 14.57; 1.86 7.61 14.43"}, "run_times": ["structure search with the learned potential PET-MAD and D3 (176 atoms): 442 s on 16 vCPUs (AMD EPYC).", "r²SCAN+rVV10 relaxation of the stack in our DFT code (176 atoms): 809 s on 32 vCPUs (AMD EPYC).", "r²SCAN+rVV10 gating of the stack with frozen ions in our DFT code (176 atoms): 1,079 s on 32 vCPUs (AMD EPYC).", "r²SCAN+rVV10 gating of the stack with relaxed ions in our DFT code (176 atoms): 4,122 s on 60 vCPUs (Intel Xeon).", "r²SCAN+rVV10 dielectric response of the bulk crystal in our DFT code (12 atoms): 57 s on 16 vCPUs (AMD EPYC)."]}